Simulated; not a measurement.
{"formula": "ScZr2Fe3", "space_group": "P4/mmm", "property": "magnetic moments under pressure", "method": {"name": "r²SCAN, from cells of slightly less and more volume with the shape and atoms relaxed, at 0 K", "program": "dft", "known_error": "In our tests of r²SCAN on three strongly magnetic metals, the net moment's fall with pressure was within 12% of the measured one in two of them, but three times too small in YFe₂, and in 29 crystals whose d ln m/d ln V was 1 or more, another meta-GGA found no magnetic order in half, and typically differed by a factor of two in the rest."}, "notes": ["The remaining notes are on the crystal's structure and ground state.", "r²SCAN puts the magnetic metals Cr, Fe and Co too low in energy beside many of their compounds, so one that has been made can seem unstable, most of all where that element is among its competing phases.", "r²SCAN can give a metal moments that are too large, or that the real one lacks, and can choose the wrong order."], "caution": "Some of these results are doubtful; see the notes after them.", "values": {"log_moment_slope_with_log_volume": 2.1, "hydrostatic_bulk_modulus_GPa": 101}, "structure": {"cell": {"a": 3.204, "c": 9.555}, "sites": [["Sc", "1a", 0, 0, 0], ["Zr", "2g", 0, 0, 0.3337], ["Fe", "1d", 0.5, 0.5, 0.5], ["Fe", "2h", 0.5, 0.5, 0.1733]], "relaxed_in": "r²SCAN", "starting_structure": "a guess, made by putting other elements into a known structure and scaling its cell"}, "ground_state": {"method": "r²SCAN", "program": "dft", "energy_above_hull_meV_per_atom": 187, "magnetic_order": "antiferromagnetic"}, "notes_on_the_results": {"notes": ["With 2% less and more volume (steps of 0.02 in ln V), and the shape and atoms relaxed, in the same magnetic order, the pressure changes by +2.09 and −1.94 GPa, which is a bulk modulus of 101 GPa. Each 1% of volume changes a by 0.32% and c by 0.37%.", "The integral of the spin density's size, which is 1.19 μB per atom, changes by −4.31% when squeezed and by +4.08% when stretched, so d ln m/d ln V is 2.10.", "Its elastic constants didn't settle whether the structure is mechanically stable, and these results are for it with its symmetry kept."]}, "run_times": {"this_property": ["r²SCAN relaxation in a fixed cell, 5 runs (12 atoms, 484 k-points, spin-polarised): from 21 s (1 step) to 46 s (3 steps) on 16 vCPUs (AMD EPYC), summing to 2.8 min."]}}